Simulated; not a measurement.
{"formula": "Sc2Zr8O19", "space_group": "P-4m2", "property": "infrared spectrum", "method": {"name": "r²SCAN, from the harmonic vibrations at Γ and the Born charges", "program": "dft", "known_error": "In our tests of r²SCAN on 200 measured infrared and Raman lines of 41 crystals, half of the frequencies were within 1.6% and nine in ten within 7%, soft ones worst, but no intensity was compared with a measurement."}, "notes": ["By symmetry, the optical modes are 13A1, seen in Raman spectra alone; and 15B2 + 28E, seen in both Raman and infrared spectra.", "Only a few kinds of bond are examined in naming a mode's motion, so it may also stretch others.", "The lines are at their harmonic, transverse frequencies. Stability away from Γ wasn't calculated. Intensities are areas, averaged over directions and for a mole of the formula as it's written. A relative one has the largest as 100, and is null where symmetry forbids the line. Brackets give the direction of the field that is absorbed. Only the main shares of the kinetic energy are given.", "The remaining notes are on the crystal's structure and ground state.", "The gap in r²SCAN is typically 20 to 30% too narrow, by our tests."], "values": {"infrared_active_lines": 43, "strongest_line_cm-1": 301, "its_intensity_km_per_mol": 8154, "total_intensity_km_per_mol": 36430, "highest_polar_longitudinal_frequency_cm-1": 738, "lines": [{"frequency_cm-1": 34, "symmetry": "E (⊥ c)", "relative_intensity": 0, "raman_active": true, "kinetic_energy": "Zr 53%, O 29%, Sc 18%"}, {"frequency_cm-1": 36, "symmetry": "E (⊥ c)", "relative_intensity": 0, "raman_active": true, "kinetic_energy": "Zr 76%, O 23%"}, {"frequency_cm-1": 43, "symmetry": "B2 (∥ c)", "relative_intensity": 0, "raman_active": true, "kinetic_energy": "O 75%, Zr 20%"}, {"frequency_cm-1": 57, "symmetry": "E (⊥ c)", "relative_intensity": 0, "raman_active": true, "kinetic_energy": "Zr 81%, O 16%"}, {"frequency_cm-1": 84, "symmetry": "E (⊥ c)", "relative_intensity": 0, "raman_active": true, "kinetic_energy": "O 46%, Sc 30%, Zr 24%"}, {"frequency_cm-1": 92, "symmetry": "E (⊥ c)", "relative_intensity": 0, "raman_active": true, "kinetic_energy": "Zr 76%, O 17%"}, {"frequency_cm-1": 94, "symmetry": "A1", "relative_intensity": null, "raman_active": true, "kinetic_energy": "Zr 66%, O 27%"}, {"frequency_cm-1": 105, "symmetry": "E (⊥ c)", "relative_intensity": 14, "raman_active": true, "kinetic_energy": "O 76%, Zr 20%", "motion": "stretches Zr–O"}, {"frequency_cm-1": 123, "symmetry": "E (⊥ c)", "relative_intensity": 31, "raman_active": true, "kinetic_energy": "O 51%, Sc 45%", "motion": "stretches Sc–O"}, {"frequency_cm-1": 126, "symmetry": "E (⊥ c)", "relative_intensity": 11, "raman_active": true, "kinetic_energy": "Zr 62%, O 37%"}, {"frequency_cm-1": 133, "symmetry": "B2 (∥ c)", "relative_intensity": 0, "raman_active": true, "kinetic_energy": "O 51%, Zr 32%, Sc 17%"}, {"frequency_cm-1": 135, "symmetry": "E (⊥ c)", "relative_intensity": 4, "raman_active": true, "kinetic_energy": "Zr 71%, O 28%"}, {"frequency_cm-1": 135, "symmetry": "E (⊥ c)", "relative_intensity": 2, "raman_active": true, "kinetic_energy": "Zr 95%"}, {"frequency_cm-1": 143, "symmetry": "E (⊥ c)", "relative_intensity": 11, "raman_active": true, "kinetic_energy": "Zr 74%, O 25%"}, {"frequency_cm-1": 171, "symmetry": "A1", "relative_intensity": null, "raman_active": true, "kinetic_energy": "Zr 49%, O 33%, Sc 18%"}, {"frequency_cm-1": 181, "symmetry": "E (⊥ c)", "relative_intensity": 25, "raman_active": true, "kinetic_energy": "O 85%, Zr 15%", "motion": "stretches Zr–O"}, {"frequency_cm-1": 186, "symmetry": "E (⊥ c)", "relative_intensity": 2, "raman_active": true, "kinetic_energy": "Sc 39%, O 35%, Zr 26%"}, {"frequency_cm-1": 208, "symmetry": "B2 (∥ c)", "relative_intensity": 0, "raman_active": true, "kinetic_energy": "Zr 54%, O 28%, Sc 18%"}, {"frequency_cm-1": 247, "symmetry": "E (⊥ c)", "relative_intensity": 56, "raman_active": true, "kinetic_energy": "O 84%, Zr 16%", "motion": "stretches Zr–O"}, {"frequency_cm-1": 248, "symmetry": "A1", "relative_intensity": null, "raman_active": true, "kinetic_energy": "Zr 51%, O 27%, Sc 22%"}, {"frequency_cm-1": 273, "symmetry": "B2 (∥ c)", "relative_intensity": 0, "raman_active": true, "kinetic_energy": "Zr 64%, Sc 18%, O 18%"}, {"frequency_cm-1": 278, "symmetry": "E (⊥ c)", "relative_intensity": 0, "raman_active": true, "kinetic_energy": "O 80%, Sc 17%", "motion": "stretches Sc–O"}, {"frequency_cm-1": 282, "symmetry": "A1", "relative_intensity": null, "raman_active": true, "kinetic_energy": "O 50%, Zr 49%"}, {"frequency_cm-1": 301, "symmetry": "B2 (∥ c)", "relative_intensity": 100, "raman_active": true, "kinetic_energy": "O 70%, Zr 26%", "motion": "stretches Zr–O"}, {"frequency_cm-1": 308, "symmetry": "A1", "relative_intensity": null, "raman_active": true, "kinetic_energy": "O 57%, Zr 29%"}, {"frequency_cm-1": 311, "symmetry": "B2 (∥ c)", "relative_intensity": 12, "raman_active": true, "kinetic_energy": "Zr 82%, O 18%"}, {"frequency_cm-1": 333, "symmetry": "E (⊥ c)", "relative_intensity": 18, "raman_active": true, "kinetic_energy": "O 92%", "motion": "stretches Zr–O"}, {"frequency_cm-1": 340, "symmetry": "A1", "relative_intensity": null, "raman_active": true, "kinetic_energy": "Zr 95%"}, {"frequency_cm-1": 342, "symmetry": "B2 (∥ c)", "relative_intensity": 9, "raman_active": true, "kinetic_energy": "O 89%"}, {"frequency_cm-1": 380, "symmetry": "E (⊥ c)", "relative_intensity": 33, "raman_active": true, "kinetic_energy": "O 91%", "motion": "stretches Zr–O"}, {"frequency_cm-1": 409, "symmetry": "E (⊥ c)", "relative_intensity": 39, "raman_active": true, "kinetic_energy": "O 92%", "motion": "stretches Zr–O"}, {"frequency_cm-1": 422, "symmetry": "A1", "relative_intensity": null, "raman_active": true, "kinetic_energy": "O 85%"}, {"frequency_cm-1": 434, "symmetry": "B2 (∥ c)", "relative_intensity": 0, "raman_active": true, "kinetic_energy": "O 96%"}, {"frequency_cm-1": 453, "symmetry": "E (⊥ c)", "relative_intensity": 7, "raman_active": true, "kinetic_energy": "O 97%"}, {"frequency_cm-1": 454, "symmetry": "E (⊥ c)", "relative_intensity": 13, "raman_active": true, "kinetic_energy": "O 97%", "motion": "stretches Zr–O"}, {"frequency_cm-1": 487, "symmetry": "E (⊥ c)", "relative_intensity": 2, "raman_active": true, "kinetic_energy": "O 98%", "motion": "stretches Zr–O"}, {"frequency_cm-1": 506, "symmetry": "A1", "relative_intensity": null, "raman_active": true, "kinetic_energy": "O 86%"}, {"frequency_cm-1": 512, "symmetry": "E (⊥ c)", "relative_intensity": 46, "raman_active": true, "kinetic_energy": "O 80%, Sc 15%", "motion": "stretches Zr–O"}, {"frequency_cm-1": 520, "symmetry": "B2 (∥ c)", "relative_intensity": 0, "raman_active": true, "kinetic_energy": "O 97%", "motion": "stretches Zr–O"}, {"frequency_cm-1": 522, "symmetry": "E (⊥ c)", "relative_intensity": 0, "raman_active": true, "kinetic_energy": "O 99%", "motion": "stretches Zr–O"}, {"frequency_cm-1": 565, "symmetry": "A1", "relative_intensity": null, "raman_active": true, "kinetic_energy": "O 90%", "motion": "stretches Zr–O"}, {"frequency_cm-1": 565, "symmetry": "B2 (∥ c)", "relative_intensity": 0, "raman_active": true, "kinetic_energy": "O 96%", "motion": "stretches Zr–O"}, {"frequency_cm-1": 567, "symmetry": "E (⊥ c)", "relative_intensity": 0, "raman_active": true, "kinetic_energy": "O 100%", "motion": "stretches Zr–O"}, {"frequency_cm-1": 600, "symmetry": "B2 (∥ c)", "relative_intensity": 0, "raman_active": true, "kinetic_energy": "O 84%", "motion": "stretches Sc–O"}, {"frequency_cm-1": 608, "symmetry": "E (⊥ c)", "relative_intensity": 0, "raman_active": true, "kinetic_energy": "O 100%", "motion": "stretches Zr–O"}, {"frequency_cm-1": 629, "symmetry": "E (⊥ c)", "relative_intensity": 0, "raman_active": true, "kinetic_energy": "O 99%", "motion": "stretches Zr–O"}, {"frequency_cm-1": 641, "symmetry": "E (⊥ c)", "relative_intensity": 0, "raman_active": true, "kinetic_energy": "O 99%", "motion": "stretches Zr–O"}, {"frequency_cm-1": 642, "symmetry": "A1", "relative_intensity": null, "raman_active": true, "kinetic_energy": "O 81%"}, {"frequency_cm-1": 646, "symmetry": "B2 (∥ c)", "relative_intensity": 0, "raman_active": true, "kinetic_energy": "O 82%"}, {"frequency_cm-1": 655, "symmetry": "A1", "relative_intensity": null, "raman_active": true, "kinetic_energy": "O 81%, Zr 19%", "motion": "stretches Zr–O"}, {"frequency_cm-1": 659, "symmetry": "B2 (∥ c)", "relative_intensity": 0, "raman_active": true, "kinetic_energy": "O 83%, Zr 17%", "motion": "stretches Zr–O"}, {"frequency_cm-1": 663, "symmetry": "A1", "relative_intensity": null, "raman_active": true, "kinetic_energy": "O 85%, Zr 15%", "motion": "stretches Zr–O"}, {"frequency_cm-1": 670, "symmetry": "B2 (∥ c)", "relative_intensity": 0, "raman_active": true, "kinetic_energy": "O 88%", "motion": "stretches Zr–O"}, {"frequency_cm-1": 680, "symmetry": "E (⊥ c)", "relative_intensity": 4, "raman_active": true, "kinetic_energy": "O 93%", "motion": "stretches Sc–O"}, {"frequency_cm-1": 680, "symmetry": "A1", "relative_intensity": null, "raman_active": true, "kinetic_energy": "O 94%", "motion": "stretches Zr–O"}, {"frequency_cm-1": 701, "symmetry": "B2 (∥ c)", "relative_intensity": 0, "raman_active": true, "kinetic_energy": "O 99%", "motion": "stretches Zr–O"}]}, "structure": {"cell": {"a": 3.597, "c": 25.477}, "sites": [["Sc", "2g", 0, 0.5, 0.4479], ["Zr", "2g", 0, 0.5, 0.05], ["Zr", "2g", 0, 0.5, 0.2519], ["Zr", "2g", 0, 0.5, 0.6458], ["Zr", "2g", 0, 0.5, 0.8495], ["O", "1a", 0, 0, 0], ["O", "1b", 0.5, 0.5, 0], ["O", "1c", 0.5, 0.5, 0.5], ["O", "2e", 0, 0, 0.1048], ["O", "2e", 0, 0, 0.2091], ["O", "2e", 0, 0, 0.313], ["O", "2e", 0, 0, 0.4172], ["O", "2f", 0.5, 0.5, 0.0962], ["O", "2f", 0.5, 0.5, 0.1939], ["O", "2f", 0.5, 0.5, 0.2934], ["O", "2f", 0.5, 0.5, 0.3942]], "relaxed_in": "r²SCAN", "starting_structure": "a calculated one from the Alexandria database"}, "ground_state": {"method": "r²SCAN", "program": "dft", "energy_above_hull_meV_per_atom": 77, "magnetic_order": "none"}, "notes_on_the_results": {"notes": ["The Born charges, as means over directions and each element's atoms, are 4.01 for Sc, 5.46 for Zr and −2.72 for O. A line's dipole needn't follow from the mean Born charges, since their principal values run from −3.73 to −2.07 for O."]}, "run_times": {"this_property": ["r²SCAN DFPT Γ-point phonons, permittivity and Born charges with their ground state (29 atoms, 49 k-points, further k-points of its own for the field's response): 5.7 min on 4 vCPUs (AMD EPYC).", "r²SCAN DFPT Γ-point phonons with their ground state (29 atoms, 98 k-points): 2.2 min on 16 vCPUs (AMD EPYC).", "Together these used 58 vCPU-minutes."]}}